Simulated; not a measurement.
{"material": "amorphous Al₇₁Si₂₉ oxynitride with 43% N", "family": "silicate glasses and oxynitrides", "design": {"base": "Al", "second": "Si", "second_percent": 29, "third": null, "third_percent": 0, "fourth": null, "fourth_percent": 0, "nitrogen": 43}, "nominal_atomic_percent": {"Al": 30.16, "N": 24.73, "O": 32.78, "Si": 12.32}, "method": "One cell of this glass, which learned potentials quenched from the melt and DFT then relaxed. One cell's values scatter about the glass's. Springs kept the hot anions from pairing. So fast a quench leaves more disorder than a real glass has, and the composition may really crystallise or unmix. VASP then calculated the cells in r²SCAN+rVV10 at one k-point, without spin. A cell counts as relaxed if no force is over 0.15 eV/Å. A learned potential proposes how the ions follow a strain or a field, and directions in which it slides are pinned. That can leave one cell's modulus a fifth too high. The moduli are Voigt's averages, an upper bound. Neighbours are counted within 1.32 times the cation's usual distance to its three nearest anions, and their means are over the cations. The mean bond length averages each kind of bond's median. The formation energy is from the elements' crystals and molecules, whose runs had their own cutoff and k-meshes, with no correction. The electrons' responses are plain r²SCAN's. The spectrum is of independent electrons on a finer mesh, with the empty bands raised by HSE06's shift. Tauc's line is fitted where α is 30,000 to 200,000 per cm, and no gap is given where it ends well below the cells' lowest transitions. The index is at 633 nm, from ε∞ in a finite field, with that spectrum's dispersion.", "check_against_measurements": {"summary": "Against measurements on dense films and bulk glasses of oxides and oxynitrides, this method's mean error, and its root-mean-square error in a change, were: density 1% low and 5% (45 cases); Young's modulus 18% low and 21% (29 cases); index 1% high and 3% (34 cases); dielectric constant κ 3% low and 37% (76 cases); Tauc gap 13% low and 23% (31 cases, and 1 with no value). Over amorphous materials of all sorts, they were 1% high and 2% for 50 bond lengths, and 1% high and 13% for 53 coordination numbers. No formation energy or thermal conductivity was compared.", "properties": {"density": {"bar": "met", "least_change_taken_as_resolved": "12%"}, "Young's modulus": {"bar": "missed, with an error in a change of 21% (23% among films), against a bar of 11% and 64% for predicting no change", "least_change_taken_as_resolved": "26%"}, "refractive index": {"bar": "missed, with an error in a change of 4.1% among films, against a bar of 3.5% and 19% for predicting no change", "least_change_taken_as_resolved": "7%"}, "dielectric constant κ": {"bar": "missed, with an error in a change of 37% (45% among films), against a bar of 15% and 90% for predicting no change", "least_change_taken_as_resolved": "57%"}, "Tauc gap": {"bar": "missed, with an error in a change of 23%, against a bar of 9% and 39% for predicting no change", "least_change_taken_as_resolved": "26%"}, "mean bond length": {"bar": "missed, with an error in a change of 2.7% among films, against a bar of 2% and 22% for predicting no change", "least_change_taken_as_resolved": "4%"}, "mean coordination number": {"bar": "missed, with an error in a change of 13% (15% among films), against a bar of 10% and 69% for predicting no change", "least_change_taken_as_resolved": "17%"}}}, "atoms_in_the_cell": {"Al": 31, "N": 25, "O": 33, "Si": 12}, "density_g_per_cm3": 3.054, "youngs_modulus_gpa": 158.467, "mean_coordination": 4.209, "mean_bond_length_angstrom": 1.801, "formation_energy_ev_per_atom": -2.269, "static_dielectric_constant": 9.272, "refractive_index": 1.839, "tauc_gap_ev": 4.675, "bulk_modulus_gpa": 93.477, "shear_modulus_gpa": 65.081, "electronic_dielectric_constant": 3.306, "hse06_gap_between_levels_at_gamma_ev": 4.213, "failures": [], "structure_from_the_learned_potential": {"cubic_cell_side_angstrom": 10.392, "positions_angstrom": {"Al": [[9.335, 2.291, 6.518], [5.042, 7.65, 5.172], [7.269, 3.22, 2.788], [5.282, 8.263, 0.98], [9.023, 0.706, 3.916], [7.134, 3.508, 7.837], [0.923, 7.211, 6.429], [10.251, 5.839, 4.079], [3.758, 1.461, 4.418], [6.115, 0.785, 1.545], [9.052, 6.073, 1.331], [6.334, 6.173, 9.202], [6.087, 5.603, 1.665], [5.427, 3.042, 0.036], [7.275, 6.136, 3.987], [4.744, 4.582, 4.365], [6.463, 2.07, 5.326], [8.498, 8.144, 5.236], [3.94, 8.024, 7.883], [9.514, 10.028, 6.978], [7.401, 8.547, 2.927], [0.242, 8.568, 2.716], [3.184, 9.264, 2.791], [8.094, 0.814, 9.287], [3.448, 0.333, 10.272], [2.629, 6.723, 3.494], [9.487, 0.66, 0.995], [1.507, 1.15, 2.638], [8.094, 3.692, 10.26], [2.386, 2.857, 0.348], [9.234, 5.999, 8.388]], "N": [[8.753, 4.067, 1.621], [1.339, 8.782, 9.821], [3.48, 10.017, 8.46], [9.756, 1.652, 9.885], [1.915, 7.746, 2.162], [0.365, 2.923, 7.502], [9.005, 9.276, 9.048], [0.263, 5.711, 7.24], [6.301, 4.741, 3.353], [2.24, 8.112, 7.233], [4.63, 5.865, 5.693], [3.816, 3.95, 0.041], [9.585, 6.774, 10.135], [5.674, 0.936, 6.594], [4.577, 6.385, 8.606], [6.55, 4.822, 0.075], [3.674, 9.066, 0.767], [5.01, 8.875, 6.612], [8.999, 9.191, 3.634], [7.604, 6.926, 8.048], [2.831, 4.732, 7.943], [0.288, 4.131, 3.642], [10.095, 1.586, 2.494], [7.45, 1.695, 3.815], [6.712, 7.778, 4.465]], "O": [[6.671, 9.762, 8.558], [3.09, 0.694, 5.836], [2.117, 1.88, 9.272], [9.793, 0.926, 5.487], [5.574, 4.178, 7.632], [6.997, 2.46, 9.33], [7.831, 9.481, 6.254], [0.729, 0.163, 7.863], [3.079, 4.901, 3.543], [8.773, 6.266, 4.899], [9.923, 9.273, 1.157], [2.339, 2.348, 3.709], [9.995, 8.412, 6.264], [2.513, 6.425, 10.275], [3.762, 8.001, 3.996], [8.5, 4.361, 8.644], [4.191, 0.337, 3.178], [7.541, 6.764, 2.145], [6.507, 7.818, 10.147], [1.508, 9.926, 3.238], [4.868, 2.835, 4.773], [10.017, 6.758, 2.613], [7.73, 0.599, 0.703], [1.991, 4.034, 5.715], [1.278, 6.695, 4.715], [6.143, 2.59, 1.627], [4.824, 6.751, 1.684], [8.583, 1.097, 7.604], [1.045, 3.6, 1.143], [4.971, 1.171, 0.134], [7.712, 3.089, 6.227], [6.21, 9.4, 1.975], [2.475, 1.253, 1.185]], "Si": [[3.368, 5.306, 9.499], [1.865, 3.867, 4.151], [4.136, 0.111, 6.875], [7.576, 8.357, 8.95], [6.429, 9.855, 6.927], [2.374, 7.906, 0.552], [0.594, 1.74, 8.706], [1.298, 4.353, 7.196], [1.849, 9.367, 8.276], [4.367, 5.22, 7.235], [10.223, 3.334, 2.172], [10.064, 8.422, 10.084]]}}, "structure_relaxed_by_dft": {"cubic_cell_side_angstrom": 10.371, "positions_angstrom": {"Al": [[9.325, 2.291, 6.487], [5.026, 7.645, 5.163], [7.258, 3.203, 2.79], [5.27, 8.239, 0.971], [9.005, 0.692, 3.909], [7.131, 3.496, 7.816], [0.924, 7.202, 6.412], [10.219, 5.824, 4.086], [3.745, 1.456, 4.417], [6.098, 0.78, 1.515], [9.024, 6.055, 1.33], [6.34, 6.141, 9.168], [6.065, 5.573, 1.651], [5.43, 3.041, 0.028], [7.241, 6.127, 3.983], [4.726, 4.568, 4.356], [6.451, 2.076, 5.318], [8.471, 8.127, 5.233], [3.932, 8.018, 7.873], [9.504, 10.019, 6.949], [7.385, 8.528, 2.915], [0.233, 8.543, 2.719], [3.172, 9.237, 2.782], [8.062, 0.806, 9.255], [3.438, 0.339, 10.25], [2.619, 6.703, 3.479], [9.467, 0.655, 0.985], [1.504, 1.133, 2.641], [8.106, 3.644, 10.24], [2.394, 2.857, 0.366], [9.218, 5.978, 8.362]], "N": [[8.733, 4.054, 1.63], [1.335, 8.767, 9.8], [3.469, 10.003, 8.451], [9.726, 1.674, 9.87], [1.898, 7.721, 2.155], [0.375, 2.914, 7.475], [8.994, 9.257, 9.02], [0.259, 5.694, 7.204], [6.282, 4.726, 3.346], [2.24, 8.104, 7.209], [4.622, 5.859, 5.679], [3.819, 3.955, 0.058], [9.565, 6.755, 10.112], [5.658, 0.957, 6.592], [4.575, 6.381, 8.588], [6.551, 4.797, 0.067], [3.662, 9.051, 0.774], [4.997, 8.874, 6.601], [8.978, 9.164, 3.629], [7.595, 6.914, 8.013], [2.828, 4.725, 7.934], [0.274, 4.105, 3.664], [10.074, 1.58, 2.491], [7.436, 1.681, 3.817], [6.691, 7.774, 4.457]], "O": [[6.667, 9.765, 8.547], [3.069, 0.703, 5.837], [2.115, 1.886, 9.266], [9.789, 0.914, 5.473], [5.574, 4.178, 7.616], [6.979, 2.443, 9.297], [7.812, 9.474, 6.238], [0.725, 0.169, 7.853], [3.067, 4.887, 3.524], [8.737, 6.25, 4.896], [9.901, 9.251, 1.155], [2.329, 2.335, 3.705], [9.97, 8.395, 6.253], [2.498, 6.414, 10.246], [3.749, 7.98, 3.987], [8.489, 4.347, 8.632], [4.176, 0.327, 3.183], [7.514, 6.748, 2.141], [6.485, 7.802, 10.11], [1.498, 9.893, 3.241], [4.852, 2.829, 4.768], [9.993, 6.73, 2.611], [7.715, 0.594, 0.692], [2.025, 4.03, 5.708], [1.275, 6.682, 4.702], [6.143, 2.58, 1.618], [4.808, 6.725, 1.671], [8.573, 1.104, 7.584], [1.05, 3.605, 1.156], [4.956, 1.177, 0.124], [7.707, 3.093, 6.202], [6.196, 9.382, 1.963], [2.468, 1.247, 1.189]], "Si": [[3.369, 5.297, 9.487], [1.86, 3.853, 4.148], [4.121, 0.129, 6.876], [7.564, 8.341, 8.921], [6.413, 9.855, 6.915], [2.365, 7.891, 0.552], [0.594, 1.747, 8.691], [1.302, 4.343, 7.18], [1.847, 9.351, 8.26], [4.361, 5.214, 7.219], [10.203, 3.327, 2.179], [10.042, 8.4, 10.063]]}}, "run_times": ["melt and quench on the learned potential PET-MAD-S 1.6 (with VASP's single points, to correct its pressure), 6 runs (99 to 101 atoms): 7,157 to 7,454 s each on 4 vCPUs (AMD EPYC).", "r²SCAN+rVV10 relaxation in VASP, 6 runs (99 to 101 atoms): 201 to 348 s each on 16 vCPUs (AMD EPYC).", "r²SCAN response to a field in VASP, 4 runs (99 to 101 atoms): 656 to 964 s each on 16 vCPUs (AMD EPYC).", "r²SCAN+rVV10 force constants in VASP, 4 runs (99 to 101 atoms): 469 to 556 s each on 16 vCPUs (AMD EPYC, Intel Xeon).", "r²SCAN+rVV10 elastic constants in VASP, 6 runs (99 to 101 atoms): 706 to 1,037 s each on 16 vCPUs (AMD EPYC, Intel Xeon).", "HSE06 levels in VASP, 4 runs (99 to 101 atoms): 110 to 158 s each on 16 vCPUs (AMD EPYC).", "r²SCAN optical spectrum in VASP, 4 runs (99 to 101 atoms): 228 to 405 s each on 16 vCPUs (AMD EPYC, Intel Xeon)."]}